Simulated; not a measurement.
{"formula": "SrCoO3", "space_group": "C222_1", "property": "a calculation that gave no result", "of": {"calculation": "magnetocrystalline anisotropy", "settings": {"functional": "r2SCAN", "self-consistent": false}}, "method": {"name": "magnetocrystalline anisotropy, for the crystal as relaxed in r²SCAN+U (U = 2.3 eV on Co)", "program": "dft"}, "notes": ["The remaining notes are on the crystal's structure and ground state.", "In our tests on oxides, the gap in r²SCAN with a U missed measured ones by 0.5 eV on average, and was about as often too wide as too narrow.", "r²SCAN+U can choose the wrong magnetic order, or give one to a crystal that really has none."], "caution": "The crystal's structure or ground state is in some doubt; see the notes after the results.", "structure": {"cell": {"a": 5.452, "b": 9.316, "c": 8.989}, "sites": [["Sr", "4a", 0.0226, 0, 0], ["Sr", "4b", 0, 0.3355, 0.25], ["Co", "8c", 0.0158, 0.3342, 0.8874], ["O", "4a", 0.5527, 0, 0], ["O", "4b", 0, 0.8161, 0.25], ["O", "8c", 0.1917, 0.2461, 0.4836], ["O", "8c", 0.2251, 0.4085, 0.7372]], "relaxed_in": "r²SCAN+U (U = 2.3 eV on Co)", "starting_structure": "a calculated one from the Open Quantum Materials Database"}, "ground_state": {"method": "r²SCAN+U", "program": "dft", "energy_above_hull_meV_per_atom": 39, "magnetic_order": "antiferromagnetic"}, "notes_on_the_results": {"notes": ["The anisotropy is not settled, since the spins' response to spin–orbit coupling comes out unstable. An unstable response may be the method's fault, or the calculated collinear order may be no minimum.", "The remaining notes are on the crystal's structure and ground state.", "Another structure of this formula, one built by analogy with a form of BaSr₃Co₄O₁₂, in space group Pnma, lies 36 meV per atom below the crystal."]}, "run_times": {"this_calculation": ["r²SCAN single point with force-theorem magnetic anisotropy, stopped by an error, 3 runs (20 atoms, 63 k-points, spin-polarised): 45 s to 1.8 min each on 16 vCPUs, summing to 4.1 min."]}}